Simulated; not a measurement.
{"film": "amorphous In–Ga–Zn oxide (In:Ga:Zn = 2:3:1)", "defect": "one added H", "method": "Plane-wave PAW DFT in VASP 6.6.1, with the potentials In_d, Ga_d_GW, Zn, O and H, at 450 eV, in a periodic amorphous cell of about 72 metal atoms, made self-consistent at the one k-point (¼, ¼, ¼). Each run begins with a rough one in PBEsol, which in a charged cell gives a BRMIX warning, as it starts from neutral atoms. Every run is a single point at a structure that r²SCAN relaxed in our DFT code, in a cell that a learned potential had quenched. A defect's structure is a minimum from a search about one site. It needn't be the lowest there, nor its charge the stable one. The cell has one defect for about 100 O, and a uniform background cancels any charge. Its O are matched to the perfect film's by the least movement, which also names any vacant site, and a distance from the defect is from the nearest of that site and its H. r²SCAN and LAK are meta-GGAs, and HSE06 is a screened hybrid. A shift is a core electron's binding energy, as XPS sees it, less its element's mean in the perfect cell. An initial-state shift has no hole, and is that of the depth of r²SCAN's 1s level, for the metals too. A shift with the hole comes from the cost in total energy of taking an electron from one atom's O 1s, In 3d, Ga 2p or Zn 2p shell and out of the cell, while the valence electrons relax, without spin, and the atoms and the other core electrons are held. That cost less the 1s level's depth is set against its mean over eight O, or two atoms of that metal, drawn at random from the perfect cell, and the difference is added to the initial-state shift. A defect's cell is aligned with the perfect one on the levels of the half of the atoms that lie furthest from the defect. The atoms described are any hydroxyl's O, the nearest metal to any H on metal and, where electrons are trapped, the nearby metal or pair of metals whose spheres gain most s electrons in r²SCAN. Beside an H, those must also match the metals that hold the electrons in our DFT code. If that leaves no O or no metal, the most changed one is added, which is that within 4 Å whose 1s level the defect moves most, up or down. In, Ga and Zn count as bonded to O within 2.65, 2.35 and 2.5 Å, and to H within 2.45, 2.2 and 2.25, and H to O within 1.3.", "film's_making": "The film is modelled by 8 cubic, periodic and stoichiometric cells of 174 atoms, with no surface and no hydrogen of their own. A learned potential cooled each from a melt, at 10 K/ps from 1,900 to 700 K, at no pressure. r²SCAN relaxed the cells to zero pressure, though a cube keeps a shear stress of about 1 GPa, and aged them: it put a vacancy (neutral, and +2) or a proton at each O, or a hydride beside each metal atom, relaxed, undid that and relaxed again, and kept any form that was over 0.04 eV lower with no O–O or metal–metal bond. A wider search can still find lower ones. A sputtered or ALD film isn't made so, and its structure may differ.", "known_errors": "An initial-state shift can have the wrong sign beside a defect: in our first 450 or so defects, r²SCAN's hole added 0.4 to 1.0 eV at a hydroxyl, and took 0.3 to 1.0 eV from a metal with trapped electrons, 0.2 ± 0.1 from a hydride's metal and 0.1 ± 0.2 from an O beside a vacancy. Beside a charged defect that was alone, with no free carriers, the shifts would be roughly 0.2 eV higher for each positive charge and lower for each negative one, which can be 100% of them, and that isn't added. The few drawn atoms leave the zero of the shifts with a hole unsure by about 0.04 eV, or 8% of a shift of 0.5 eV. In five defects' cells, a cutoff of 600 eV or four k-points moved r²SCAN's shifts by at most 0.01 eV, or 2% of their mean size. Between gases, such shifts were within about 5% of those of PySCF with all electrons, though each metal had only two or three gases. No larger cell was tried, and no second code has repeated a film.", "lab_check": "Against hydroxyls' measured O 1s shifts in eight crystalline hydroxides and oxyhydroxides, r²SCAN's were 14% (0.16 eV) off on average, mostly too small, which passes our bar of 25%. LAK's and HSE06's were 12% off. In amorphous InGaZnO₄, ZnGa₂O₄ and ZnAl₂O₄, seven separations of O 1s from a metal's line, less the same in that metal's own oxide, were 92% (0.23 eV) off in r²SCAN, which misses that bar, though the sources themselves scatter by 0.1 to 0.3 eV. The shifts of metal–metal bonds in GaSe and InSe had the right sign and were 33% too small, but are too few for a test. No shift at a vacancy or a hydride was checked.", "series": "XPS shifts: added H atoms in amorphous In–Ga–Zn oxide (In:Ga:Zn = 2:3:1)", "cell": {"name": "cell 2, site 158", "atoms_with_no_defect": "In24 Ga36 Zn12 O102", "side_Å": 12.98, "film's_density_g/cm³": 5.81}, "charge": "−1", "hydrogen_is": "a hydroxyl", "atoms_within_4_Å_of_the_defect_or_described_below,_by_their_numbers_in_this_cell,_xyz_in_Å": "H 174: 0.00 0.00 0.00; O 151: -0.57 -0.50 -0.64; O 158: 0.71 1.25 0.78; Zn 65: 0.20 -0.68 -2.44; O 97: -2.01 1.46 0.81; Ga 43: -0.55 2.54 0.39; O 127: 1.99 0.20 -1.79; In 4: -2.36 0.70 -1.24; O 146: 2.17 -1.75 0.64; In 0: -1.42 -2.48 -0.24; O 150: -1.03 2.40 -1.39; In 1: 2.69 1.42 0.07; In 23: 0.83 0.96 2.92; Ga 30: 2.69 -1.53 -1.15; Ga 32: 0.90 -3.14 0.97; O 144: -3.16 -1.18 -0.62; O 87: -1.53 -0.13 -3.10; O 78: 2.80 0.64 2.16; O 88: 1.42 -2.28 -2.48; O 149: -2.06 -1.42 3.08; O 89: -1.06 1.23 3.63", "about_this_form": ["The perfect film here is a lower form of the cell, to which the search for this defect led, though the drawn atoms are the first form's.", "Its H is bonded as at charge +1, and metals nearby trap the two further electrons. Except in Ga-rich films with no In, such forms nearly always lie over their site's form at +1 in HSE06, even with the Fermi level at the conduction edge.", "The film doesn't go back once this defect is undone, so its changes include a lasting rearrangement."], "atoms": [{"line": "O 1s of atom 151", "is": "a hydroxyl's O", "neighbours_(and_how_many_O_each_metal_has)": "Zn at 1.96 Å (4 O), In at 2.20 Å (4 O), In at 2.23 Å (6 O); H at 0.992 Å", "from_the_defect_Å": 0.99, "in_the_perfect_film": "Ga at 1.85 Å (4 O), Zn at 2.04 Å (5 O), In at 2.10 Å (5 O)", "moved_from_there_Å": 1.75, "initial-state_shift_in_r²SCAN_eV": -0.15, "of_which_the_change_from_the_perfect_film_eV": 0.31, "shift_with_the_hole_eV": {"r²SCAN": 0.36, "LAK": 0.39, "HSE06": 0.3}}, {"line": "Ga 2p of atom 32", "is": "a metal with a share of the trapped electrons", "neighbours": "O at 1.86, 1.92 and 1.94 Å; nearest metal In at 2.70 Å", "from_the_defect_Å": 3.41, "in_the_perfect_film": "O at 1.85, 1.85, 1.86 and 1.91 Å; nearest metal Ga at 3.12 Å", "moved_from_there_Å": 0.18, "s_electrons_gained_in_r²SCAN": 0.12, "initial-state_shift_in_r²SCAN_eV": -0.14, "of_which_the_change_from_the_perfect_film_eV": 0.03, "shift_with_the_hole_eV": {"r²SCAN": -0.66, "LAK": -0.76, "HSE06": -0.73}}, {"line": "In 3d of atom 0", "is": "a metal with a share of the trapped electrons", "neighbours": "O at 2.13, 2.20, 2.21 and 2.32 Å; nearest metal Ga at 2.70 Å", "from_the_defect_Å": 2.87, "in_the_perfect_film": "O at 2.10, 2.11, 2.15, 2.16 and 2.30 Å; nearest metal Zn at 2.94 Å", "moved_from_there_Å": 0.94, "s_electrons_gained_in_r²SCAN": 0.1, "initial-state_shift_in_r²SCAN_eV": 0.0, "of_which_the_change_from_the_perfect_film_eV": -0.29, "shift_with_the_hole_eV": {"r²SCAN": -0.49, "LAK": -0.54, "HSE06": -0.53}}], "other_atoms_within_4_Å": {"columns": "the atom (and its neighbours), its distance from the defect in Å, its initial-state shift in r²SCAN, and the change in that from the perfect film, in eV", "rows": ["O 158 (In2Ga) 1.64 -0.17 0.32", "Zn 65 (4 O, was 5 O) 2.54 0.11 -0.06", "O 97 (InGa2) 2.62 -0.12 -0.15", "Ga 43 (4 O) 2.63 -0.21 0.08", "O 127 (InGa2Zn) 2.68 0.26 0.12", "In 4 (6 O, was 5 O) 2.76 -0.32 -0.42", "O 146 (Ga3) 2.86 -0.11 0.17", "O 150 (InGa2) 2.95 -0.10 -0.16", "In 1 (6 O) 3.04 0.11 0.20", "In 23 (5 O) 3.18 0.17 0.17", "Ga 30 (5 O) 3.30 0.28 0.04", "O 144 (In2Ga) 3.43 -0.43 -0.27", "O 87 (InGaZn) 3.46 -0.21 -0.40", "O 78 (In2Ga2) 3.59 -0.08 0.16", "O 88 (Ga3Zn) 3.66 0.20 0.04", "O 149 (In2Ga) 3.97 -0.05 0.09", "O 89 (In2Zn) 3.98 -0.35 0.07"]}, "initial-state_shifts_in_r²SCAN_of_the_cell's_101_O_other_than_a_hydroxyl's": {"mean_change_from_the_perfect_film_of_the_11_within_4_Å_eV": 0.0, "greatest_eV": {"here": 1.07, "at_the_same_sites_in_the_perfect_film": 1.12}, "number_over_+0.8_eV": {"here": 2, "at_the_same_sites_in_the_perfect_film": 2}}, "rough_addition_to_the_shifts_beside_the_defect_if_it_were_alone,_with_no_background_or_free_carriers,_as_a_point_charge_in_the_film's_calculated_static_permittivity_eV": -0.2, "mean_seconds_for_one_hole_on_16_vCPUs,_with_the_last_two_starting_from_r²SCAN's_orbitals": {"the start in PBEsol": 286, "r²SCAN": 471, "LAK": 587, "HSE06": 3106}, "run_times": ["r²SCAN ground state, with core levels and field gradients, in VASP, 2 runs (174 to 175 atoms): 529 to 635 s each on 16 vCPUs (AMD EPYC, Intel Xeon).", "single points with a core hole in r²SCAN, then LAK, then HSE06, in VASP, 3 runs (175 atoms): 3,519 to 5,613 s each on 16 vCPUs (AMD EPYC, Intel Xeon).", "LAK ground state, with core levels and field gradients, in VASP (175 atoms): 715 s on 16 vCPUs (Intel Xeon).", "HSE06 ground state, with core levels and field gradients, in VASP (175 atoms): 3,217 s on 16 vCPUs (Intel Xeon)."]}